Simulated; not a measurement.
{"formula": "KN3", "space_group": "I4/mcm", "property": "relaxed structure and ground state", "method": {"name": "r²SCANh", "program": "dft", "in_general": "The crystal is relaxed with density functional theory in a plane-wave PAW code, using r²SCANh, a hybrid of r²SCAN with a tenth of exact exchange, with spin. DFT starts from a learned potential's guess (PET-MAD or PET-OMat) where that lies near the starting structure, and from the starting structure too where the guess goes far. A few collinear magnetic orders are tried wherever a moment survives, and the relaxation keeps the starting symmetry unless such an order lowers it. All this is at 0 K, for perfectly ordered crystals, without zero-point energy, spin–orbit coupling, a Hubbard U or long-range dispersion forces. Here r²SCAN relaxes each crystal first and searches its magnetic orders. r²SCANh then relaxes it again on a coarser k-mesh, and its energy is corrected to the usual mesh by the change that r²SCAN shows between the two. That leaves an error of about 2 meV per atom in an insulator, and up to 20 in a metal. Where both functionals give a crystal no moments and a gap of over 0.15 eV, and r²SCAN shows that the coarser mesh displaces its structure, that is corrected in the same way."}, "structure": {"cell": {"a": 6.092, "c": 7.012}, "sites": [["K", "4a", 0, 0, 0.25], ["N", "4d", 0, 0.5, 0], ["N", "8h", 0.1359, 0.6359, 0]], "relaxed_in": "r²SCANh", "starting_structure": "a measured one from the Crystallography Open Database", "before_relaxation": {"space_group": "I4/mcm", "cell": {"a": 6.094, "c": 7.056}, "sites": [["K", "4a", 0, 0, 0.25], ["N", "4d", 0, 0.5, 0], ["N", "8h", 0.133, 0.633, 0]]}}, "values": {"volume_Å3_per_atom": 16.27, "density_g_per_cm3": 2.07, "formation_energy_eV_per_atom": -0.158, "band_gap_eV": 5.45, "least_direct_gap_eV": 5.45, "magnetic_order": "none"}, "measured": ["Measured at an unlisted temperature: a = 6.094 Å and c = 7.056 Å (Frevel, Journal of the American Chemical Society, 1936; COD 1010391). Cells that old were often given in kX units, and so may be 0.2% too short. The relaxed volume is 0.7% smaller. In the measured cell, the relaxed fractional coordinates put every atom within 0.03 Å of its measured place."], "notes_on_the_results": {"notes": ["Relaxed KN₃: space group I4/mcm, 8 atoms in the primitive cell, 16.27 Å³ per atom, 2.07 g/cm³", "Neighbours: K has 8 N at 2.95 Å [KN₈ square antiprism; 8 more N at 3.51 Å]. N1 has 2 N at 1.17 Å (180° apart). N2 has 1 N at 1.17 Å and 4 K at 2.95 Å. The shortest K–K distance is 3.51 Å.", "Formation energy: −0.158 eV per atom, from bcc K (space group Im-3m) and N₂ molecules.", "Magnetism: no moments.", "r²SCAN had relaxed the crystal to 16.32 Å³ per atom.", "Band gap (r²SCANh): 5.45 eV, direct, at the zone-boundary point k = (0, 0, 1). On this structure r²SCAN's gap is 4.71 eV, and direct. Here k is in the reciprocal axes of the conventional cell."]}, "run_times": {"this_calculation": ["r²SCAN single point, 4 runs (8 atoms): from 2 s (3×3×3 k-mesh) to 5 s (7×7×7 k-mesh) on 4 vCPUs (AMD EPYC), summing to 15 s.", "r²SCAN relaxation (8 atoms, 4×4×4 k-mesh, 4 steps): 9 s on 4 vCPUs (AMD EPYC).", "r²SCANh relaxation (8 atoms, 3×3×3 k-mesh, 4 steps): 9 s on 16 vCPUs (AMD EPYC).", "r²SCAN single point with band energies, 2 runs (8 atoms, 4×4×4 k-mesh): 2 s (bands at 13 k-points) and 7 s (bands at 57 k-points) on 4 vCPUs (AMD EPYC).", "r²SCANh single point with band energies (8 atoms, 45 k-points, bands at 4 k-points): 11 s on 16 vCPUs (AMD EPYC).", "Together these used 7.5 vCPU-minutes."]}}